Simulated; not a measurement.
{"material": "amorphous Si₀.₈Sm₀.₂O₁.₉ on GaN", "family": "amorphous insulators on GaN and silicon carbide", "design": {"channel": "GaN", "host": "Si", "guest": "Sm", "share": 0.2, "nitrogen": 0}, "what": "one cell of amorphous Si₀.₈Sm₀.₂O₁.₉", "formula": "Sm8O76Si32", "method": "Quenched from the melt with the learned potential PET-MAD, which also gave the vibrations, and relaxed with its cell in r²SCAN (our DFT code). The gap with vibrations is from one snapshot, so its difference from the gap at rest is noisy. A gap is at Γ. It passes over one filled level for every 20 anions, and up to as many empty ones that are spread over fewer than ten atoms. The optical permittivity is from r²SCAN in VASP.", "check_against_measurements": {"summary": "Barriers for holes were compared with 18 photoemission values from three groups, mostly of simple oxides on GaN. A change of insulator within one group's values was 0.63 eV off, against 1.03 eV for predicting no change, but among the metal oxides alone it was hardly better than predicting no change. Barriers for electrons failed the same check (1.6 eV off, no better than no change), and oxynitrides, the interface's own dipole and the other properties are unchecked.", "properties": {"barrier for holes": {"bar": "missed, with an error in a change of 0.63 eV, where 0.5 was allowed and predicting no change gives 1.03", "least_change_taken_as_resolved": "0.65 eV"}}, "failed": {"barrier for electrons": "an error in a change of 1.63 eV, against a bar of 0.50 and 1.60 for predicting no change"}}, "known_limit": "Against 12 measured cases on GaN and SiC, ten of this method's conduction edges were within about 0.8 eV, as often high as low. MgO's was about 3 eV too low, and that of an oxide of Al and Ti 1.5 eV too high. So a change in the barrier for electrons between insulators was no better than predicting none. Where our DFT code holds a lanthanide's 4f shell in the core, it uses pslibrary's PAW files with an added f projector. That projector was set by agreement with VASP, so a repeat in VASP isn't wholly independent.", "caveats": ["The learned potential treated Sm as Y. DFT has Sm with its 4f shell in the core, so the edges leave out any 4f levels.", "By our own rule, a cell is partly crystallised if its cations' strongest Bragg peak is over half a perfect crystal's. Glassy ones have 0.15 to 0.4 of it, and some lie between.", "The hybrid's gaps of these glasses can miss those of real films by about 2 eV either way. Silica's is 9.9 eV against a measured 8.9 (Afanas'ev and Stesmans, 2000), and MgO's barriers on GaN are 2.3 eV for holes and 0.1 for electrons, against a measured 1.2 and 2.8 (Supardan and colleagues, 2019)."], "quench_ps": 13.8, "partly_crystallised": false, "density_g_cm3": 3.093, "optical_permittivity_zz": 2.395, "gap_ev": {"r2scan": 5.207, "hse06": 6.247, "dielectric_dependent_pbe0": 8.653, "dielectric_dependent_pbe0_with_vibrations": 8.221}, "cations": {"Si": {"anions_around": 4.0, "median_bond_angstrom": 1.627}, "Sm": {"anions_around": 6.5, "median_bond_angstrom": 2.381}}, "largest_force_left_ev_angstrom": 0.051, "structure_from_learned_potential": {"lattice_angstrom": [[12.094, 0.0, 0.0], [0.0, 12.094, 0.0], [0.0, 0.0, 12.094]], "sites_fractional": [["O", 0.2469, 0.5431, 0.0905], ["O", 0.7853, 0.6454, 0.7435], ["O", 0.4717, 0.5502, 0.0989], ["O", 0.1546, 0.3703, 0.3033], ["Si", 0.2524, 0.2973, 0.5703], ["O", 0.6235, 0.8678, 0.4276], ["O", 0.4403, 0.1106, 0.7883], ["Si", 0.9099, 0.1751, 0.0111], ["Sm", 0.8534, 0.4753, 0.055], ["Si", 0.3171, 0.6688, 0.3412], ["O", 0.0361, 0.0368, 0.6681], ["Si", 0.6144, 0.8937, 0.1045], ["Si", 0.219, 0.444, 0.3905], ["O", 0.3752, 0.8446, 0.5571], ["Si", 0.6507, 0.7663, 0.5118], ["O", 0.766, 0.7793, 0.2975], ["Si", 0.8682, 0.7333, 0.797], ["Sm", 0.6827, 0.3086, 0.2389], ["Si", 0.5008, 0.2172, 0.8443], ["Si", 0.7325, 0.6523, 0.3196], ["O", 0.9358, 0.8598, 0.0992], ["O", 0.7125, 0.4201, 0.3859], ["O", 0.903, 0.3049, 0.0398], ["O", 0.7602, 0.8102, 0.5711], ["Si", 0.078, 0.9412, 0.5839], ["Si", 0.2889, 0.8249, 0.8956], ["O", 0.8654, 0.3662, 0.2529], ["O", 0.6319, 0.6168, 0.2373], ["O", 0.8413, 0.5746, 0.3228], ["O", 0.3334, 0.7544, 0.0011], ["O", 0.0852, 0.5937, 0.9446], ["Si", 0.1073, 0.6712, 0.8382], ["O", 0.5918, 0.3352, 0.542], ["O", 0.1807, 0.6115, 0.7452], ["O", 0.3196, 0.9527, 0.9248], ["O", 0.3112, 0.9283, 0.1364], ["Sm", 0.3307, 0.5018, 0.7376], ["Si", 0.6694, 0.1175, 0.0181], ["O", 0.9567, 0.1359, 0.4916], ["O", 0.2213, 0.7225, 0.4131], ["O", 0.3425, 0.7288, 0.2237], ["O", 0.8262, 0.0246, 0.6214], ["O", 0.9685, 0.8643, 0.5618], ["O", 0.4352, 0.6766, 0.4153], ["O", 0.0727, 0.1411, 0.3135], ["Si", 0.422, 0.719, 0.544], ["O", 0.3926, 0.2801, 0.8957], ["O", 0.8549, 0.7385, 0.9286], ["O", 0.1912, 0.2616, 0.9955], ["O", 0.8513, 0.8575, 0.7524], ["O", 0.2133, 0.1433, 0.818], ["O", 0.3572, 0.135, 0.0556], ["Sm", 0.0318, 0.3005, 0.1981], ["Si", 0.2906, 0.0182, 0.0391], ["O", 0.9962, 0.7029, 0.7704], ["O", 0.126, 0.0054, 0.4752], ["Sm", 0.9612, 0.9953, 0.2556], ["O", 0.1397, 0.5021, 0.4833], ["O", 0.5572, 0.2975, 0.7579], ["O", 0.6175, 0.9926, 0.0162], ["O", 0.3353, 0.6378, 0.6039], ["Si", 0.3619, 0.4949, 0.041], ["Si", 0.3275, 0.2611, 0.0114], ["O", 0.9549, 0.1253, 0.1279], ["Si", 0.573, 0.5103, 0.1761], ["O", 0.3625, 0.5092, 0.9101], ["O", 0.3626, 0.3643, 0.0858], ["O", 0.1609, 0.7887, 0.8816], ["O", 0.1685, 0.849, 0.629], ["O", 0.5312, 0.4218, 0.2698], ["O", 0.6326, 0.9406, 0.2269], ["O", 0.2029, 0.3794, 0.6633], ["O", 0.3312, 0.212, 0.6357], ["O", 0.0072, 0.1596, 0.9155], ["Si", 0.9912, 0.7542, 0.181], ["Si", 0.805, 0.5096, 0.7608], ["Si", 0.3003, 0.8779, 0.6607], ["Si", 0.3715, 0.8062, 0.1205], ["O", 0.7961, 0.1171, 0.9694], ["O", 0.148, 0.2282, 0.5148], ["Si", 0.1382, 0.1529, 0.9297], ["Sm", 0.0073, 0.3729, 0.6075], ["O", 0.8078, 0.9871, 0.3424], ["Si", 0.5882, 0.387, 0.6641], ["O", 0.3086, 0.3664, 0.468], ["Si", 0.838, 0.7768, 0.0519], ["O", 0.6763, 0.4452, 0.1172], ["O", 0.3404, 0.8126, 0.7711], ["O", 0.9229, 0.2299, 0.6809], ["Si", 0.3181, 0.1216, 0.7345], ["Sm", 0.1507, 0.6599, 0.5611], ["O", 0.0348, 0.4745, 0.1144], ["Si", 0.1181, 0.5697, 0.074], ["O", 0.7025, 0.4481, 0.699], ["O", 0.4891, 0.4787, 0.649], ["O", 0.59, 0.1855, 0.9352], ["O", 0.9265, 0.4127, 0.4583], ["O", 0.9215, 0.4836, 0.703], ["O", 0.7128, 0.8092, 0.071], ["O", 0.3007, 0.5352, 0.3309], ["Si", 0.0827, 0.1322, 0.4448], ["O", 0.1624, 0.0523, 0.0182], ["O", 0.6685, 0.1689, 0.139], ["O", 0.5017, 0.8251, 0.1044], ["Si", 0.7101, 0.9005, 0.3279], ["Si", 0.8428, 0.4436, 0.365], ["Si", 0.849, 0.8927, 0.6241], ["O", 0.6748, 0.6495, 0.4444], ["O", 0.8081, 0.49, 0.892], ["O", 0.0082, 0.8213, 0.2907], ["Sm", 0.5465, 0.4729, 0.4474], ["O", 0.0983, 0.687, 0.1404], ["O", 0.5488, 0.7294, 0.59], ["O", 0.2927, 0.0078, 0.6727], ["O", 0.8837, 0.6736, 0.1308], ["Si", 0.9287, 0.114, 0.624]]}, "structure_after_r2scan": {"lattice_angstrom": [[11.616, -0.394, 0.198], [-0.394, 12.245, 0.449], [0.198, 0.449, 12.557]], "sites_fractional": [["O", 0.2536, 0.5454, 0.0768], ["O", 0.7847, 0.6259, 0.7239], ["O", 0.4774, 0.5713, 0.0952], ["O", 0.1871, 0.3905, 0.3151], ["Si", 0.2608, 0.3052, 0.5848], ["O", 0.6449, 0.8613, 0.4072], ["O", 0.4355, 0.1175, 0.805], ["Si", 0.8943, 0.1882, 0.033], ["Sm", 0.8629, 0.4775, 0.014], ["Si", 0.2915, 0.6972, 0.3579], ["O", 0.0285, 0.0278, 0.6866], ["Si", 0.618, 0.8808, 0.1093], ["Si", 0.2333, 0.4589, 0.4083], ["O", 0.3776, 0.8647, 0.5849], ["Si", 0.6512, 0.761, 0.4982], ["O", 0.7937, 0.7682, 0.2962], ["Si", 0.848, 0.7082, 0.7996], ["Sm", 0.676, 0.3088, 0.199], ["Si", 0.5187, 0.2179, 0.8437], ["Si", 0.7403, 0.6454, 0.3231], ["O", 0.9371, 0.8259, 0.0257], ["O", 0.7008, 0.3878, 0.3712], ["O", 0.8284, 0.2985, 0.0409], ["O", 0.757, 0.7995, 0.5678], ["Si", 0.0783, 0.938, 0.6111], ["Si", 0.2868, 0.8337, 0.9132], ["O", 0.8562, 0.387, 0.2275], ["O", 0.6383, 0.6102, 0.2441], ["O", 0.8419, 0.5633, 0.3421], ["O", 0.3414, 0.7766, 0.0183], ["O", 0.0658, 0.5777, 0.9472], ["Si", 0.1026, 0.6671, 0.8475], ["O", 0.5757, 0.3273, 0.5425], ["O", 0.1792, 0.6153, 0.7598], ["O", 0.2932, 0.9636, 0.9329], ["O", 0.3087, 0.9427, 0.1376], ["Sm", 0.3419, 0.5101, 0.7382], ["Si", 0.6562, 0.1032, 0.0273], ["O", 0.9626, 0.1372, 0.5132], ["O", 0.177, 0.7172, 0.4242], ["O", 0.2969, 0.7429, 0.2332], ["O", 0.8153, 0.0068, 0.6323], ["O", 0.9663, 0.8576, 0.5865], ["O", 0.404, 0.7531, 0.4141], ["O", 0.0943, 0.146, 0.3386], ["Si", 0.4069, 0.7464, 0.5433], ["O", 0.4232, 0.2964, 0.8917], ["O", 0.8069, 0.6773, 0.9246], ["O", 0.2065, 0.2789, 0.9817], ["O", 0.8215, 0.8318, 0.7607], ["O", 0.2027, 0.1495, 0.8298], ["O", 0.3623, 0.1461, 0.0446], ["Sm", 0.0335, 0.3182, 0.2465], ["Si", 0.2845, 0.0305, 0.0398], ["O", 0.9867, 0.7012, 0.7881], ["O", 0.1353, 0.0092, 0.5048], ["Sm", 0.0076, 0.0117, 0.24], ["O", 0.1353, 0.4898, 0.4927], ["O", 0.589, 0.2897, 0.7513], ["O", 0.5967, 0.979, 0.022], ["O", 0.3237, 0.6472, 0.5987], ["Si", 0.3757, 0.5069, 0.0319], ["Si", 0.3448, 0.2747, 0.001], ["O", 0.9585, 0.1649, 0.1462], ["Si", 0.5768, 0.5209, 0.1672], ["O", 0.3822, 0.5276, 0.9058], ["O", 0.3802, 0.3743, 0.0722], ["O", 0.1595, 0.7752, 0.9001], ["O", 0.1655, 0.8479, 0.6585], ["O", 0.5254, 0.4197, 0.2495], ["O", 0.6885, 0.9297, 0.2048], ["O", 0.2037, 0.3806, 0.668], ["O", 0.3362, 0.2202, 0.6509], ["O", 0.9987, 0.1908, 0.9392], ["Si", 0.9902, 0.7528, 0.1313], ["Si", 0.8307, 0.5018, 0.7203], ["Si", 0.3001, 0.8879, 0.6861], ["Si", 0.3602, 0.8192, 0.1377], ["O", 0.7963, 0.0921, 0.0109], ["O", 0.1591, 0.2331, 0.5249], ["Si", 0.1336, 0.1718, 0.9412], ["Sm", 0.9947, 0.3542, 0.5824], ["O", 0.8507, 0.9743, 0.3361], ["Si", 0.6012, 0.3811, 0.6522], ["O", 0.3264, 0.3827, 0.4834], ["Si", 0.8176, 0.7471, 0.0295], ["O", 0.6768, 0.4725, 0.0941], ["O", 0.3471, 0.8285, 0.7946], ["O", 0.9098, 0.213, 0.6906], ["Si", 0.3126, 0.1276, 0.7503], ["Sm", 0.1131, 0.6423, 0.5833], ["O", 0.04, 0.4531, 0.1104], ["Si", 0.1193, 0.5592, 0.068], ["O", 0.7367, 0.4313, 0.6546], ["O", 0.5091, 0.4756, 0.656], ["O", 0.6083, 0.1741, 0.9267], ["O", 0.9337, 0.3726, 0.4122], ["O", 0.9499, 0.5132, 0.6439], ["O", 0.6955, 0.7925, 0.0542], ["O", 0.3195, 0.5651, 0.3648], ["Si", 0.0936, 0.1307, 0.4659], ["O", 0.1518, 0.0707, 0.0355], ["O", 0.6241, 0.1548, 0.1358], ["O", 0.4968, 0.8236, 0.1552], ["Si", 0.7466, 0.8895, 0.3145], ["Si", 0.8328, 0.4286, 0.3466], ["Si", 0.8359, 0.8773, 0.6357], ["O", 0.668, 0.6451, 0.4403], ["O", 0.8531, 0.4609, 0.8407], ["O", 0.0211, 0.8379, 0.215], ["Sm", 0.5311, 0.4543, 0.4305], ["O", 0.0934, 0.6726, 0.1207], ["O", 0.5395, 0.7343, 0.5751], ["O", 0.2844, 0.0152, 0.6958], ["O", 0.8685, 0.6633, 0.1245], ["Si", 0.9214, 0.1009, 0.6399]]}, "run_times": ["r²SCAN and HSE06 on the channel's crystal in our DFT code (4 atoms): 11 s on 16 vCPUs (Intel Xeon).", "melt, quench and vibrations of the glass with PET-MAD, 6 runs (116 atoms): 2,537 to 2,732 s each on 4 vCPUs (AMD EPYC).", "r²SCAN relaxation of the glass in our DFT code, 6 runs (116 atoms): 136 to 487 s each on 16 vCPUs (AMD EPYC, Intel Xeon).", "levels of the glass in our DFT code, once with HSE06 and twice with dielectric-dependent PBE0, 6 runs (116 atoms): 236 to 790 s each on 16 vCPUs (AMD EPYC, Intel Xeon).", "melt and quench of the insulator on the channel with PET-MAD, 10 runs (293 atoms): 911 to 1,542 s each on 16 vCPUs (AMD EPYC, Intel Xeon).", "r²SCAN relaxation of the stack in our DFT code, 10 runs (383 atoms): 429 to 1,152 s each on 16 vCPUs (AMD EPYC, Intel Xeon)."]}